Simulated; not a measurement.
{"series": "Co(acac)3* (acac is acetylacetonate, C5H7O2), on the clean faces of conductors", "what_changes": "the face", "about": "These values are gathered from the members' own records, and the series may have further members that aren't given here. A pair of members is compared in the methods that have both. The methods disagree on it if two put it in opposite orders, each by more than any stated margin, and it's otherwise too close to tell if one is within that margin. Signs are counted likewise. A percentage is null where the mean size is within the margin. Agreement between methods doesn't show that they're right.", "quantities": [{"quantity": "the energy of Co(acac)3(g) → Co(acac)3*, in eV", "methods_and_checks": ["Plane-wave PAW DFT. rev-vdW-DF2 made the structures and vibrations, from starts that learned potentials proposed, and r²SCAN+rVV10, optB88-vdW and RPBE are single points on those structures. optB88-vdW is close kin to rev-vdW-DF2, so their agreement shows little, and RPBE has no dispersion, so it binds large fragments too weakly. A star marks what is adsorbed. Each fragment is alone in its cell on a clean face, where a film that grows is crowded and rough. Energies are electronic, with no zero-point energy unless they say so. Against 9 binding energies of H, O and small molecules on Ru, Rh and Ir, derived from measurements, the mean absolute error was 0.33 eV (29% of the mean size) in rev-vdW-DF2, 0.49 (43%) in r²SCAN+rVV10, 0.33 (29%) in optB88-vdW and 0.29 (25%) in RPBE. In rev-vdW-DF2, all of them were too strong. RPBE's error is mostly that of NH₃ and two alkanes, which it binds too weakly or not at all. In rev-vdW-DF2, 7 differences between them of over 0.2 eV (0.61 on average) were 25% off, and 100% had the right sign. So rev-vdW-DF2 missed our pass mark (0.2 eV and 25%, with differences under 50% off and 85% right in sign). Trends between faces are barely tested. No measured case had a halogen, a precursor or a large ligand, or was on Mo or a compound. In all 26 whole reactions that were checked against tabulated enthalpies (of metal halides, carbonyls and RuO₄), all four methods put the way from the gaseous precursor to the film too far uphill, by a mean 1.6 to 1.9 eV a molecule (47% to 57% of the mean size). Their spread doesn't show this error, and how it's shared among the steps is unknown."], "members": [{"member": "Co(0001)", "note": "It changes the cell's moment by +0.1 μB in rev-vdW-DF2, but by +2.8 in r²SCAN+rVV10, so their magnetic states may differ.", "rev-vdW-DF2": -2.61, "r²SCAN+rVV10": -3.41, "optB88-vdW": -2.55, "RPBE": 1.96}, {"member": "CoAl(110)", "rev-vdW-DF2": -2.26, "r²SCAN+rVV10": -2.81, "optB88-vdW": -2.21, "RPBE": 1.4}, {"member": "CoSi(100)", "rev-vdW-DF2": -2.16, "r²SCAN+rVV10": -2.54, "optB88-vdW": -2.31, "RPBE": 0.79}, {"member": "CoSi₂(110)", "rev-vdW-DF2": -1.95, "r²SCAN+rVV10": -2.53, "optB88-vdW": -2.01, "RPBE": 1.55}, {"member": "CoSi₂(111)", "rev-vdW-DF2": -0.93, "r²SCAN+rVV10": -1.28, "optB88-vdW": -1.08, "RPBE": 1.53}], "agreement": {"margin": 0.05, "all methods but RPBE": {"on_each_member's_sign": {"agree": 5, "disagree": 0}, "on_each_pair's_order": {"agree": 8, "disagree": 1, "too_close_to_tell": 1}}, "all methods": {"on_each_member's_sign": {"agree": 0, "disagree": 5}, "on_each_pair's_order": {"agree": 3, "disagree": 5, "too_close_to_tell": 2}}, "r²SCAN+rVV10 against rev-vdW-DF2": {"on_each_member's_sign": {"agree": 5, "disagree": 0}, "on_each_pair's_order": {"agree": 9, "disagree": 0, "too_close_to_tell": 1}, "mean_difference": -0.532, "mean_absolute_difference_as_percent_of_the_mean_size": 26.8, "mean_absolute_difference_in_changes_between_members_as_percent_of_their_mean_size": 30.0}, "optB88-vdW against rev-vdW-DF2": {"on_each_member's_sign": {"agree": 5, "disagree": 0}, "on_each_pair's_order": {"agree": 9, "disagree": 1}, "mean_difference": -0.05, "mean_absolute_difference_as_percent_of_the_mean_size": 4.7, "mean_absolute_difference_in_changes_between_members_as_percent_of_their_mean_size": 16.9}, "RPBE against rev-vdW-DF2": {"on_each_member's_sign": {"agree": 0, "disagree": 5}, "on_each_pair's_order": {"agree": 4, "disagree": 5, "too_close_to_tell": 1}, "mean_difference": 3.43, "mean_absolute_difference_as_percent_of_the_mean_size": 173.0, "mean_absolute_difference_in_changes_between_members_as_percent_of_their_mean_size": 134.3}}}]}